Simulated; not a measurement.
{"formula": "YRuRh", "space_group": "Imma", "property": "electric field gradients and quadrupole couplings", "method": {"name": "r²SCAN", "program": "dft", "known_error": "In our tests on 74 crystals, 83 quadrupole couplings of various elements lay typically 10% from the measured ones, and within 25% four times in five, though small ones can be far off."}, "notes": ["The gradients are for atoms at rest. Vzz is the tensor's principal value of largest size. A coupling is the size of eQVzz/h, for the isotope's tabulated quadrupole moment Q (Stone, IAEA, INDC(NDS)-0833, 2021)."], "caution": "Some of these results are doubtful; see the notes after them.", "structure": {"cell": {"a": 4.987, "b": 5.407, "c": 7.857}, "sites": [["Y", "4e", 0, 0.25, 0.6205], ["Ru", "4c", 0.25, 0.25, 0.25], ["Rh", "4a", 0, 0, 0]], "relaxed_in": "r²SCAN", "starting_structure": "a calculated one from the Alexandria database"}, "values": {"sites": {"Y": {"Vzz_1e21_V_per_m2": -2.22, "asymmetry": 0.63}, "Ru": {"Vzz_1e21_V_per_m2": 9.4, "asymmetry": 0.45, "Vzz_axis": "at 14° to its shortest bond (to Ru)", "isotope": "101Ru", "quadrupole_coupling_size_MHz": 105, "highest_NQR_line_MHz": 30.2}, "Rh": {"Vzz_1e21_V_per_m2": -6.53, "asymmetry": 0.13}}}, "ground_state": {"method": "r²SCAN", "program": "dft", "energy_above_hull_meV_per_atom": 43, "magnetic_order": "none"}, "notes_on_the_results": {"notes": ["By Löwdin's projections, Ru's d orbitals hold 7.31 electrons, and dxy + dx²−y² − (dxz + dyz)/2 − dz² is +0.21, with z along the axis of Vzz. These counts move charge from anions to cations, so they compare only between sites with like neighbours, and to about 0.03 electron. A positive imbalance makes Vzz more positive, but uneven p orbitals, which aren't counted, often outweigh it.", "At Y and Rh, a coarser mesh of k-points may change the gradient by up to a quarter, or by 0.04 × 10²¹ V/m² where it is small."]}, "run_times": {"this_property": ["r²SCAN single point with electric field gradients (6 atoms, 3,888 k-points): 13 s on 16 vCPUs (AMD EPYC).", "r²SCAN single point with electric field gradients (6 atoms, 1,728 k-points): 27 s on 4 vCPUs (AMD EPYC).", "r²SCAN single point (6 atoms, 10×10×10 k-mesh): 28 s on 4 vCPUs (AMD EPYC).", "Together these used 7.1 vCPU-minutes."]}}